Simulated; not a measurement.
{"formula": "BaZnSnS4", "space_group": "Fdd2", "property": "band gap under pressure", "method": {"name": "r²SCAN+rVV10, from cells of slightly less and more volume with the shape and atoms relaxed, at 0 K", "program": "dft", "known_error": "In our tests of r²SCAN on nine mostly stiff crystals without moments, the gap's dE/d ln V was on average 1.0 eV from the measured one and its dE/dP 7 meV per GPa, though a soft crystal's error per GPa can be many times that."}, "notes": ["The slopes leave out spin–orbit coupling, which can change them.", "The remaining notes are on the crystal's structure and ground state.", "The gap in r²SCAN+rVV10 is typically 20 to 30% too narrow, by our tests."], "caution": "Some of these results are doubtful; see the notes after them.", "structure": {"cell": {"a": 21.391, "b": 21.868, "c": 12.689}, "sites": [["Ba", "8a", 0, 0, 0.0034], ["Ba", "8a", 0, 0, 0.5], ["Ba", "16b", 0.001, 0.2482, 0.0019], ["Zn", "16b", 0.0723, 0.1253, 0.2143], ["Zn", "16b", 0.1115, 0.1246, 0.7501], ["Sn", "16b", 0.0701, 0.375, 0.2917], ["Sn", "16b", 0.1132, 0.3757, 0.752], ["S", "16b", 0.0277, 0.3759, 0.6327], ["S", "16b", 0.0327, 0.124, 0.8718], ["S", "16b", 0.0457, 0.1261, 0.3886], ["S", "16b", 0.0482, 0.3742, 0.1083], ["S", "16b", 0.1248, 0.4573, 0.3776], ["S", "16b", 0.1263, 0.4569, 0.8791], ["S", "16b", 0.125, 0.0431, 0.1294], ["S", "16b", 0.1245, 0.0432, 0.6266]], "relaxed_in": "r²SCAN+rVV10", "starting_structure": "a measured one from the Crystallography Open Database"}, "values": {"gap_slope_with_pressure_meV_per_GPa": 23.0, "gap_slope_with_log_volume_eV": -0.87, "least_direct_gap_slope_with_log_volume_eV": -0.87, "hydrostatic_bulk_modulus_GPa": 37.9}, "ground_state": {"method": "r²SCAN+rVV10", "program": "dft", "energy_above_hull_meV_per_atom": 10, "band_gap_eV": 2.75, "band_gap_with_spin_orbit_eV": 2.73, "magnetic_order": "none"}, "notes_on_the_results": {"notes": ["With 2% less and more volume (steps of 0.02 in ln V), and the shape and atoms relaxed, the pressure changes by +0.79 and −0.72 GPa, which is a bulk modulus of 37.9 GPa. Each 1% of volume changes a by 0.27%, b by 0.50% and c by 0.23%.", "The r²SCAN+rVV10 gap changes by +17 meV when squeezed and by −18 meV when stretched, so dE/d ln V is −0.87 eV and dE/dP is 23.0 meV per GPa.", "The gap stays direct, so the least direct gap has nearly the same slope.", "A slope of under 1 eV in the volume is within the method's error, so even its sign is unsure."]}, "run_times": {"this_property": ["r²SCAN+rVV10 relaxation in a fixed cell, 6 runs (56 atoms, 3×3×3 k-mesh): from 25 s (1 step) to 2.5 min (4 steps) on 16 vCPUs, summing to 8.1 min.", "r²SCAN+rVV10 single point with band energies, 3 runs (56 atoms, bands at 13 k-points): from 39 s (2×2×2 k-mesh) to 57 s (9 k-points) on 16 vCPUs (Intel Xeon), summing to 2.3 min.", "Together these used 2.8 vCPU-hours."]}}